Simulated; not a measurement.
{"formula": "Sr2ZnSi2O7", "space_group": "P-42_1m", "property": "point defect", "of": {"defect": "N on O's site", "site": ["O", "2c", 0, 0.5, 0.8393]}, "method": {"name": "HSE06 supercell at one k-point, with the atoms held where r²SCAN left them after a search in PBEsol, and corrected for its size", "program": "VASP 6.6.1, with our DFT code for the band gap and the permittivities, and pydefect 0.10.1 for the correction"}, "notes": ["Only the nearest neighbours are listed, so longer bonds may be left out.", "The remaining notes are on the crystal's structure and ground state.", "The gap in r²SCAN is typically 20 to 30% too narrow, by our tests."], "caution": "Some of these results are doubtful; see the notes after them.", "structure": {"cell": {"a": 8.002, "c": 5.169}, "sites": [["Sr", "4e", 0.1655, 0.6655, 0.4931], ["Zn", "2a", 0, 0, 0], ["Si", "4e", 0.3613, 0.8613, 0.0529], ["O", "2c", 0, 0.5, 0.8393], ["O", "4e", 0.3603, 0.8603, 0.7432], ["O", "8f", 0.0799, 0.1903, 0.8012]], "relaxed_in": "r²SCAN", "starting_structure": "a calculated one from the Materials Project"}, "values": {"host_band_gap_eV": 5.81, "stable_charges": [0, -1], "further_charges_may_be_stable": true, "transition_levels": [{"charges": "0/-1", "above_valence_band_eV": 2.06, "below_conduction_band_eV": 3.75}]}, "ground_state": {"method": "r²SCAN", "program": "our DFT code", "energy_above_hull_meV_per_atom": 0, "magnetic_order": "none"}, "notes_on_the_results": {"notes": ["Charges from +1 to −1 were calculated, in a supercell of 48 atoms whose images lie 9.5 Å apart. There, at one mean-value k-point, away from Γ, VASP relaxed ten defect structures with PBEsol, and then, with r²SCAN, the best at each charge that the defect held. A relaxation stops, often at its first step in the second functional, once it is predicted to gain under 4 meV more in the first or 8 meV in the second, and that gain is counted. One that runs out of steps may have up to 50 meV left. The size correction (after Kumagai and Oba) uses a static permittivity of 6.9 to 8.8 by axis. Of three sites it is on the one that is lowest at a charge of −1, by 0.46 and 0.85 eV in PBEsol. Its other charges were started only there, and on another site its levels may differ.", "VASP then ran HSE06 on three of the defect's structures and on the perfect cell, with the atoms held. Those are the states that were stable in r²SCAN or might become so, and the hybrid hasn't tested any other charge. The valence-band top is the perfect cell's highest level, moved by r²SCAN's step from its k-point to the true top, and the gap of 5.8 eV is HSE06's by our DFT code.", "The study in r²SCAN has these doubts. At a charge of +1, but for the move of the valence-band top to HSE06's, holes are bound hardly more deeply than in the perfect crystal, if at all, and may lie on the host. So that charge isn't counted. Whether a charge more positive than 0 is stable isn't known, since that turns on an energy that this method can't give. The hybrid ran only on its structures, so a level beside a charge of +1 isn't settled here either.", "As the Fermi level rises through the gap, the defect's charge goes from 0 to −1. (0/−1) lies 2.06 eV above the valence-band top and 3.75 eV below the conduction-band bottom. No positive state was found to be stable in the gap.", "Counting from the valence-band top, the study from r²SCAN's energies, in the same gap, has (+1/0) at 0.18 eV; (0/−1) at 2.15 eV. Not all of that study's levels are settled.", "At a charge of −1, it has 2 Si at 1.65 Å and 2 Sr at 2.51 Å, where O had 2 Si at 1.67 Å and 2 Sr at 2.59 Å. At a charge of 0, with one unpaired electron and 67% of the atoms' spin on one N, it has 2 Si at 1.71 Å, where O had 2 Si at 1.67 Å.", "HSE06 often makes so wide a gap too narrow, by a few tenths of an eV or, in the widest, by over 2 eV, so levels may lie further from one edge or both than is given, and one just inside the true gap may be missed."], "on_the_method": {"known_error": "Only two deep acceptors' levels were checked, which were 0.06 and 0.13 eV deeper than measured."}}, "run_times": {"this_property": ["Our DFT code, r²SCAN single point (24 atoms, 24 k-points): 7 s on 4 vCPUs (AMD EPYC 9R45).", "Our DFT code, HSE06 single point (24 atoms, 16 k-points): 37 s on 16 vCPUs (Intel Xeon).", "Our DFT code, r²SCAN single point with band energies (24 atoms, 54 k-points, bands at 4 k-points): 20 s on 4 vCPUs (Intel Xeon).", "Our DFT code, r²SCAN DFPT Γ-point phonons, permittivity and Born charges with their ground state (24 atoms, 24 k-points, further k-points of its own for the field's response): 2.5 min on 4 vCPUs (Intel Xeon 6975P-C).", "pydefect, finite-size charge corrections, 12 runs: 2 to 3 s each on 4 vCPUs (AMD EPYC), summing to 26 s.", "Its runs, timed or not, include those on the perfect crystal, and the semilocal search for the defect's structures."]}}